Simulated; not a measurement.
{"formula": "NaBa3TaO6", "space_group": "R-3c", "property": "relaxed structure and formation energy", "method": {"name": "r²SCAN", "program": "dft", "known_error": "On oxides and halides in our tests, it missed measured formation enthalpies by 0.07 eV per atom and volumes by 1% on average. Its competing phases and elements may have used any of our builds. Put on one zero, their energies agreed within 0.13 meV per atom in nine of ten, but about one magnetic run in fifty ended in another state."}, "notes": ["A learned potential took the relaxation's first steps, and DFT finished it. No distortion of lower symmetry was looked for, except any that an order of spins or orbitals brings, so the crystal may be unstable against one.", "The values with spin–orbit coupling rest on a further run, with no atom moved. All the others leave it out.", "The hull is built from a list of measured and predicted phases of these elements, in the same method. Most of those were relaxed by a learned potential and then loosely by DFT, which in a few left the potential's cell as it was.", "In our tests the cohesive energies of 22 transition metals missed by 0.4 eV per atom on average, and a compound carries its elements' errors in proportion.", "The formation energy is relative to bcc Na, bcc Ba, bcc Ta and O₂ molecules.", "Our list of phases has no other structure of this formula, so none was compared.", "In a wide-gap oxide of Ti, V, Nb, Ta, Mo or W, the gap in r²SCAN is typically 0 to 15% below the measured edge of absorption, by our tests."], "values": {"formation_energy_eV_per_atom": -2.986, "energy_above_hull_meV_per_atom": 0, "cohesive_energy_eV_per_atom": 5.91, "band_gap_eV": 3.9, "gap_is_direct": true, "least_direct_gap_eV": 3.9, "density_g_per_cm3": 6.47, "volume_Å3_per_atom": 16.6, "magnetic_order": "none", "formation_energy_with_spin_orbit_eV_per_atom": -2.985, "band_gap_with_spin_orbit_eV": 3.9, "least_direct_gap_with_spin_orbit_eV": 3.9, "dimensions_of_bonding": 3, "is_polar": false, "nearest_neighbours_Å": {"Ta–O": 2.01, "Na–O": 2.45, "Ba–O": 2.7}, "neighbours": {"Na": "6 O at 2.45 Å [distorted NaO₆ trigonal prism]", "Ba": "8 O at 2.70 to 3.00 Å", "Ta": "6 O at 2.01 Å [TaO₆ octahedron]", "O": "1 Ta at 2.01 Å, 1 Na at 2.45 Å and 4 Ba at 2.70 to 3.00 Å"}, "shortest_distances_of_other_pairs_Å": {"Na–Ta": 2.98, "Ba–Ta": 3.49, "Na–Ba": 3.62, "Ba–Ba": 3.89}, "lowest_mixture_of_other_formulas": [{"formula": "Ba4Ta2O9", "space_group": "P6_3/m", "share_of_atoms": 0.455, "formation_energy_eV_per_atom": -3.232, "structure_is_from": "the Materials Project"}, {"formula": "BaO", "space_group": "Fm-3m", "share_of_atoms": 0.303, "formation_energy_eV_per_atom": -2.759, "structure_is_from": "the Materials Project"}, {"formula": "Na3TaO4", "space_group": "C2/m", "share_of_atoms": 0.242, "formation_energy_eV_per_atom": -2.521, "structure_is_by_analogy": true}], "energy_above_that_mixture_meV_per_atom": -69}, "structure": {"cell": {"a": 10.296, "c": 11.936}, "sites": [["Na", "6a", 0, 0, 0.25], ["Ba", "18e", 0.3513, 0, 0.25], ["Ta", "6b", 0, 0, 0], ["O", "36f", 0.0202, 0.1683, 0.4021]], "relaxed_in": "r²SCAN", "before_relaxation": {"source": "a calculated one from the Materials Project", "space_group": "R-3c", "cell": {"a": 10.402, "c": 12.111}, "sites": [["Na", "6a", 0, 0, 0.25], ["Ba", "18e", 0.3509, 0, 0.25], ["Ta", "6b", 0, 0, 0], ["O", "36f", 0.0203, 0.1684, 0.4025]]}}, "notes_on_the_results": {"notes": ["Through its 6 O, Na shares faces with 2 Ta, edges with 9 Ba, and corners with 6 Ba. Through its 8 O, Ba shares faces with 4 Ba and 2 Ta, edges with 3 Na and 4 Ba, and corners with 2 Na, 4 Ba and 2 Ta. Through its 6 O, Ta shares faces with 2 Na and 6 Ba, and corners with 6 Ba.", "The relaxed crystal is itself among the listed phases, one from the Materials Project, and the Materials Project or the COD lists a sample in its space group.", "No moments survive from a start with parallel spins.", "The band gap is direct, at the zone-boundary point k = (0.5, 0.5, 0). Here k is in the reciprocal axes of the conventional cell."]}, "run_times": {"relaxation_and_ground_state": ["r²SCAN single point, 3 runs (22 atoms): from 11 s (3×3×3 k-mesh) to 22 s (32 k-points, spin-polarised) on 4 vCPUs (AMD EPYC), summing to 53 s.", "r²SCAN relaxation (22 atoms, 32 k-points, 5 steps): 9 s on 16 vCPUs (AMD EPYC).", "r²SCAN single point with band energies, 2 runs (22 atoms, 32 k-points): 11 s (bands at 29 k-points) and 12 s (bands at 42 k-points) on 16 vCPUs (AMD EPYC).", "r²SCAN single point with band energies (22 atoms, 32 k-points, bands at 15 k-points): 28 s on 4 vCPUs (Intel Xeon).", "r²SCAN+SOC single point with band energies (22 atoms, 3×3×3 k-mesh, bands at 10 k-points): 14 s on 16 vCPUs (AMD EPYC).", "Together these used 18 vCPU-minutes."]}}